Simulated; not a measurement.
{"formula": "Ni6B2P", "space_group": "Immm", "property": "optical response and colour of a metal", "method": {"name": "r²SCAN", "program": "dft", "known_error": "In our tests on 21 metals, its reflectance near 633 nm missed the measured one by 4 percentage points in the median, but by 19 to 28 in copper, TiN and AuAl₂, and in an earlier test by 38 in VN."}, "notes": ["The spectrum is that of independent particles, without local fields or spin–orbit coupling. The free electrons' damping isn't calculated, but taken as 0.1 eV. The transitions between bands are smeared by 0.1 eV, and their lifetimes, which would smooth peaks and dips, are left out.", "A reflectance is a flat surface's at normal incidence, and the colour is that of its mirror reflection in daylight. They and ε are means over polarisations. The film is free-standing and has that mean ε, and the sunlight is AM1.5G. The sphere is far smaller than the wavelength, and a value for a range is a mean over photon energy.", "The lowest plasmon is taken as the first energy at which ε₁ rises through zero with an ε₂ under 2, or under 5 if that zero is sharp. The strongest peak of energy loss can lie far higher. Over 8 eV ε₁ often grazes zero, so the plasmon can be many eV wide, and another zero could have counted. Its energy hasn't been tested against measurement."], "structure": {"cell": {"a": 6.611, "b": 6.73, "c": 7.518}, "sites": [["Ni", "8l", 0, 0.3106, 0.2405], ["Ni", "8m", 0.1873, 0, 0.1696], ["Ni", "8n", 0.2903, 0.3144, 0], ["B", "4g", 0, 0.1552, 0], ["B", "4i", 0, 0, 0.3786], ["P", "2b", 0, 0.5, 0.5], ["P", "2d", 0.5, 0, 0.5]], "relaxed_in": "r²SCAN", "starting_structure": "a calculated one from the Alexandria database"}, "values": {"unscreened_plasma_energy_of_free_electrons_eV": 3.57, "least_unscreened_plasma_energy_over_polarisations_eV": 3.19, "polarisation_of_plasmon_and_onset": "along b", "lowest_plasmon_eV": 21.78, "interband_onset_eV": null, "reflectance_percent": {"450 nm": 51, "550 nm": 54, "633 nm": 54, "650 nm": 55}, "permittivity_at_633_nm": {"ε1": -2.9, "ε2": 18}, "interband_ε2": {"0.5 eV": 97, "0.75 eV": 71, "1 eV": 41, "1.25 eV": 27, "1.5 eV": 23, "2 eV": 18, "3 eV": 9.3, "5 eV": 7.6}, "plasmonic_quality_−ε1/ε2_at_633_nm": 0.16, "colour_CIELAB": {"L*": 78, "a*": -1, "b*": 4, "C*": 4}, "sunlight_absorbed_by_an_opaque_piece_percent": 39, "daylight_through_a_10_nm_film_percent": 27, "width_of_hyperbolic_range_eV": 0.0, "absorption_of_a_small_sphere_in_water_um2_per_um3": {"400 to 700 nm": 20, "700 to 1350 nm": 5.4}, "mean_interband_ε2_from_800_to_2500_nm": 48}, "ground_state": {"method": "r²SCAN", "program": "dft", "energy_above_hull_meV_per_atom": 72, "magnetic_order": "none"}, "notes_on_the_results": {"notes": ["The free electrons' plasma energy is 3.57 eV (3.2 along a, 3.9 along b and 3.6 along c). The plasmon is given for light polarised along b, where the crystal conducts best. That polarisation's ε₁ first rises through zero at 3.09 eV, but with an ε₂ of 7.8 that is too damped to count as a plasmon. The lowest zero that is sharp, or has little loss, is the plasmon at 21.78 eV.", "For light polarised along b, the ε₂ of the transitions between bands is already over 1 at 0.3 eV, the lowest energy that is looked at, so no onset is given. A clear window, in which it stays under 1 just above the plasmon, is looked for only where the plasmon lies under 5 eV.", "At 633 nm, by axis, ε is −2.2 + 15i along a, −1.4 + 14i along b and −5.1 + 26i along c. Depending on the polarisation, it reflects 52% along a, 50% along b and 62% along c, a contrast of 12 points.", "The absorption of a small sphere of it in water has no strong, clear peak between 0.5 and 5 eV, but rises to 53 μm² per μm³ by 5 eV. The sphere's plasmon needs ε₁ near −3.5 and a small ε₂.", "From 6.20 eV to 7.98 eV, ε₁ is negative for one polarisation and positive for another, and that is the widest of several such stretches. But to count as hyperbolic it has to be larger in size than ε₂ in both, and no such range is 0.05 eV wide. Within that stretch it comes nearest at 6.68 eV, where ε is −0.90 + 6.3i along a, 4.1 + 7.9i along b and 1.6 + 6.4i along c."]}, "run_times": {"this_property": ["r²SCAN single point with independent-particle optics (18 atoms, 7×7×7 k-mesh, 241 bands, k·p interpolation between the k-points): 5.0 min on 4 vCPUs (AMD EPYC)."]}}